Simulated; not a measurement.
{"formula": "CsLiTl2Cl8", "space_group": "R32", "property": "band gap", "method": {"name": "HSE06, without phonons or spin–orbit coupling, but for the values that name the coupling", "program": "dft", "known_error": "In our tests on 150 semiconductors to which it gave 1 to 4 eV, HSE06 missed the measured gap by 0.3 eV on average, and was up to about 1 eV too narrow in ionic ones."}, "notes": ["HSE06's band edges were sought on its k-mesh, at points where the ground state's bands lie at or near their edges, and where its own levels pointed to a narrower gap. So a place that symmetry doesn't fix is usually taken from those bands, and is only rough.", "The change that spin–orbit coupling makes to the gap is from HSE06 made self-consistent with it.", "Coordinates of k are in the reciprocal axes of the conventional cell."], "values": {"band_gap_eV": 3.5, "gap_type": "indirect", "valence_top_at": "near k = (0, 0, 1.2)", "conduction_bottom_at": "Γ", "least_direct_gap_eV": 3.56, "least_direct_gap_at": "near k = (0, 0, 0.25)", "band_gap_with_spin_orbit_eV": 3.48, "least_direct_gap_with_spin_orbit_eV": 3.54}, "structure": {"cell": {"a": 6.424, "c": 28.936}, "sites": [["Cs", "3a", 0, 0, 0], ["Li", "3b", 0, 0, 0.5], ["Tl", "6c", 0, 0, 0.2476], ["Cl", "6c", 0, 0, 0.3325], ["Cl", "18f", 0.0011, 0.369, 0.2258]], "relaxed_in": "r²SCAN+rVV10", "starting_structure": "a calculated one from the Alexandria database"}, "ground_state": {"method": "r²SCAN+rVV10", "program": "dft", "energy_above_hull_meV_per_atom": 65, "band_gap_eV": 2.58, "band_gap_with_spin_orbit_eV": 2.57, "magnetic_order": "none"}, "notes_on_the_results": {"notes": ["At their nearest, the two edges' k-points lie 0.26 Å⁻¹ apart."]}, "run_times": {"this_property": ["HSE06 single point with band energies, 2 runs (12 atoms): 20 s (16 k-points, bands at 2 k-points) and 35 s (36 k-points, bands at 4 k-points) on 16 vCPUs (Intel Xeon).", "HSE06+SOC single point with band energies (12 atoms, 16 k-points, bands at 2 k-points): 2.2 min on 16 vCPUs (Intel Xeon).", "Together these used 50 vCPU-minutes."]}}